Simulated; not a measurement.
{"title": "The residual resistivity of CoSi2 (fluorite) with Pt on sites of Co, 12.1 for each 100 of all its sites, which is 36% of its Co sites", "composition, at.%": {"Co": 21.3, "Si": 66.7, "Pt": 12.1}, "the perfect crystal": "CoSi2 (fluorite), Fm-3m (225)", "series": ["The residual resistivity of CoSi2 (fluorite) with Pt on sites of Co", "The residual resistivity of CoSi2 (fluorite) with defects, about 12 for each 100 of all the crystal's sites", "The residual resistivity of silicides with Pt on sites of the other element, about 12 for each 100 of all the crystal's sites"], "method": "The Kubo–Greenwood formula, summed by our own script on the levels and velocities of plane-wave PAW DFT in VASP 6.6.1, in r²SCAN, PBEsol and LDA, all on structures that PBEsol relaxed at 400 eV on 2×2×2 k-points. Each method has one self-consistent run on each cell, on 8 other inequivalent k-points, at 400 eV, with a Gaussian smearing of 0.1 eV and the PBE PAW datasets Si, Co and Pt. These cells have no spin, since PBEsol, begun with parallel moments, had kept none over 0.15 μB by the end of its relaxation, though its iterations can lose weak ones. A periodic cell conducts perfectly by itself, so each one's conductivity, as a mean over directions, was summed with an added scattering rate η of 0.1 to 0.5 eV (a Lorentzian's half width), and fitted to 1/(ρ + aη) + cη. The result is the cells' mean ρ, and the extrapolation is our own. The atoms are at rest, so it leaves out phonons, as well as grain boundaries, surfaces, spin–orbit coupling and localisation beyond the cell.", "structures found by": "Three supercells of different shapes each had 69 Co and 138 Si sites. In each, 25 random Co atoms were replaced by Pt. Each cell was shaken and relaxed on the learned potential PET-MAD, and PBEsol then relaxed its atoms and its cell. The disorder is frozen in, and wasn't annealed. We didn't calculate whether the crystal would hold so much, or would hold it in this form, so a real film may instead have other defects, clusters or a second phase.", "our tests": "We compared about 680 of our results with about 3 defects for each 100 sites, in PBEsol, with the dilute limit by another method and program, which they needn't match exactly. In hosts with ample carriers, about 530 defects with no spin gave a median of 0.99 times that limit, with four fifths between 0.78 and 1.22 times, and all between 0.3 and 2.5. Another 70 weak scatterers, whose limit is under 5 µΩ·cm, gave 0.8 to 2.3 times, and 34 that were run with spin 0.2 to 1.9. In semimetals and other hosts with few carriers, 46 gave 0.1 to 3.3 times. That leaves out the cases that we call unresolved and ten whose guests lay in another place, and no larger amount was compared. The functionals share these errors, so their spread is no bound on them.", "lab check": "This method narrowly passed its lab check on crystals. r²SCAN (or PBEsol, for three with moments) was off by a factor of 1.32 on average, where our limit for passing is 1.35, against the measured residual resistivities of 21 crystals with 2 to 26% of vacancies or solutes. It gave 0.6 to 1.3 times the measured value, but 3.5 times for one nitride whose perfect crystal is unstable. It put in the right order all ten pairs that differ only in amount, and whose measured values differ by over 20%. None had interstitials or exchanged atoms, and none was of NiAl, TiN, Ru, Mo, Rh or Ir.", "doubts": ["Some of these results are doubtful; see the notes after them."], "results": {"r²SCAN": {"the residual resistivity, in µΩ·cm": 12.7, "the same from each cell alone, µΩ·cm": [12.5, 12.5, 13.2], "the same from η of 0.2 to 0.6 eV, µΩ·cm": 15.4, "the same for the perfect crystal, which should give zero, µΩ·cm": 0.3, "states at the Fermi level, per eV and atom": 0.25, "the perfect crystal's states there": 0.31}, "PBEsol": {"the residual resistivity, in µΩ·cm": 13.3, "the same from each cell alone, µΩ·cm": [11.9, 13.3, 14.7], "the same from η of 0.2 to 0.6 eV, µΩ·cm": 16.2, "the same for the perfect crystal, which should give zero, µΩ·cm": 0.4, "states at the Fermi level, per eV and atom": 0.27, "the perfect crystal's states there": 0.34}, "LDA": {"the residual resistivity, in µΩ·cm": 13.2, "the same from each cell alone, µΩ·cm": [11.5, 13.1, 15.1], "the same from η of 0.2 to 0.6 eV, µΩ·cm": 16.2, "the same for the perfect crystal, which should give zero, µΩ·cm": 0.4, "states at the Fermi level, per eV and atom": 0.26, "the perfect crystal's states there": 0.34}}, "the methods' range, as % of their mean": 5, "the resistivity over the number of defects for each 100 of all the sites, µΩ·cm": {"r²SCAN": 1.1, "PBEsol": 1.1, "LDA": 1.1}, "each element's rough share of the states at the Fermi level within the atoms' spheres, in r²SCAN, %": {"Co": 51, "Si": 32, "Pt": 17}, "the relaxed cells, in PBEsol": {"density, g/cm³": 6.67, "the perfect crystal's density, g/cm³": 5.09, "swelling over the perfect crystal with as many sites, % by volume (unsure by 0.5 points or more)": 9.1, "the largest principal strain of any cell against the perfect crystal, at equal volumes, % (unsure by up to 2 points)": 0.5, "rms move of the atoms from their sites, Å": 0.13, "shortest and typical distance from an atom of the first element to the nearest of the second, Å": {"Pt–Pt": [3.8, 3.85], "Pt–Co": [3.77, 3.83], "Pt–Si": [2.4, 2.44], "Co–Co": [3.74, 3.79], "Co–Si": [2.24, 2.28], "Si–Si": [2.46, 2.57]}}, "the first cell": {"vectors, Å": [[5.494, -8.254, 8.188], [-10.949, -8.221, -2.721], [8.222, -8.234, -10.884]], "atoms, Å": [["Si", 1.41, -15.11, -9.53], ["Si", 4.21, -12.24, -6.7], ["Si", 4.1, -12.38, -9.68], ["Si", 6.97, -9.65, -6.71], ["Si", 6.94, -9.71, -9.56], ["Si", -1.23, -15.18, -9.46], ["Si", 1.45, -17.8, -6.83], ["Si", 4.17, -15.21, -3.99], ["Si", 4.11, -15.29, -6.78], ["Si", 6.69, -12.37, -4.04], ["Si", 6.87, -12.18, -6.8], ["Si", -1.23, -17.77, -6.87], ["Si", -1.3, -17.8, -9.54], ["Si", 1.37, -15.17, -6.9], ["Si", 4.13, -17.85, -4.05], ["Si", 6.81, -15.13, -1.35], ["Si", 6.76, -15.21, -3.98], ["Si", 9.6, -12.38, -1.24], ["Si", 9.74, -12.25, -4.17], ["Si", 1.44, -17.84, -4.1], ["Si", 6.78, -17.79, -1.4], ["Si", 3.94, -6.86, -6.82], ["Si", 9.42, -15.14, -1.35], ["Si", 1.33, -20.5, -1.43], ["Si", 1.45, -20.42, -4.09], ["Si", 4.21, -17.8, -1.42], ["Si", -1.18, -12.33, -9.5], ["Si", 1.28, -9.53, -6.75], ["Si", -1.24, -15.17, -6.86], ["Si", 1.39, -12.18, -4.08], ["Si", 1.26, -12.36, -6.77], ["Si", 4.13, -9.6, -4.06], ["Si", 4.12, -9.61, -6.64], ["Si", -4.07, -15.25, -6.78], ["Si", -3.96, -15.18, -9.42], ["Si", -1.21, -12.35, -6.81], ["Si", 1.43, -15.28, -4.07], ["Si", 4.17, -12.29, -1.43], ["Si", 4.19, -12.28, -3.99], ["Si", 6.7, -9.62, -1.36], ["Si", 6.82, -9.55, -4.12], ["Si", -1.23, -15.19, -4.2], ["Si", 1.34, -17.79, -1.4], ["Si", 4.07, -15.28, 1.38], ["Si", 4.18, -15.19, -1.4], ["Si", 6.83, -12.36, 1.21], ["Si", 6.77, -12.45, -1.32], ["Si", -1.18, -17.81, -1.35], ["Si", -1.16, -17.83, -4.11], ["Si", 1.39, -15.27, -1.34], ["Si", 6.9, -15.2, 1.28], ["Si", -6.76, -12.21, -6.67], ["Si", 9.6, -12.37, 1.22], ["Si", -4.19, -9.51, -6.69], ["Si", -4.18, -12.21, -6.67], ["Si", -1.5, -9.65, -4.13], ["Si", -1.31, -9.52, -6.7], ["Si", 1.45, -6.95, -4.16], ["Si", -1.38, -12.17, -4.05], ["Si", 1.54, -9.59, -1.36], ["Si", 1.46, -9.65, -4.14], ["Si", 4.19, -6.95, -1.26], ["Si", 4.12, -7.04, -4.08], ["Si", -4.19, -12.25, -3.98], ["Si", -1.35, -15.08, -1.16], ["Si", 1.34, -12.38, 1.54], ["Si", 1.49, -12.24, -1.44], ["Si", 4.12, -9.62, 1.35], ["Si", 4.12, -9.6, -1.36], ["Si", -4.15, -14.99, -1.28], ["Si", -4.25, -15.07, -4.07], ["Si", -1.55, -12.35, -1.36], ["Si", 1.3, -15.16, 1.49], ["Si", 3.93, -12.39, 4.13], ["Si", 4.1, -12.21, 1.36], ["Si", 6.87, -9.47, 4.1], ["Si", 6.71, -9.63, 1.33], ["Si", -1.36, -15.08, 1.41], ["Si", 1.39, -4.14, -4.09], ["Si", -6.85, -9.57, -4.03], ["Si", -1.27, -17.76, 1.48], ["Si", -4.17, -6.86, -4.05], ["Si", -4.13, -9.56, -4.02], ["Si", -1.49, -6.78, -1.32], ["Si", -1.58, -6.85, -4.06], ["Si", 1.39, -4.11, -1.18], ["Si", -4.12, -12.33, -1.33], ["Si", -1.58, -9.59, 1.34], ["Si", -1.57, -9.6, -1.35], ["Si", 1.37, -6.87, 1.25], ["Si", 1.36, -6.88, -1.21], ["Si", -6.73, -12.23, -1.4], ["Si", -6.77, -12.24, -3.96], ["Si", -4.15, -9.56, -1.38], ["Si", -1.44, -12.43, 1.47], ["Si", 1.35, -9.82, 4.11], ["Si", 1.54, -9.63, 1.37], ["Si", 4.22, -6.96, 3.99], ["Si", 4.21, -6.93, 1.29], ["Si", -4.03, -12.23, 1.28], ["Si", -1.27, -15.19, 4.05], ["Si", -4.15, -4.14, -1.38], ["Si", 1.33, -12.4, 4.13], ["Si", 4.13, -9.68, 7.0], ["Si", 4.14, -9.65, 3.93], ["Si", -4.05, -15.27, 4.1], ["Si", -3.99, -15.17, 1.3], ["Si", -1.31, -12.29, 4.03], ["Si", -9.44, -9.57, -4.01], ["Si", -6.77, -6.94, -1.29], ["Si", -6.81, -9.59, -1.34], ["Si", 4.02, -15.16, -9.61], ["Si", -4.16, -6.86, -1.38], ["Si", -1.3, -4.05, 1.31], ["Si", -1.48, -4.2, -1.3], ["Si", -9.51, -9.62, -1.31], ["Si", -4.12, -9.59, 1.36], ["Si", 6.74, -15.22, -6.67], ["Si", -1.39, -6.88, 1.2], ["Si", 9.62, -12.16, -6.81], ["Si", 1.31, -4.03, 1.32], ["Si", 1.43, -17.8, -9.54], ["Si", 4.15, -20.41, -6.79], ["Si", 6.85, -17.89, -4.07], ["Si", -1.45, -9.72, 4.2], ["Si", 9.49, -15.22, -3.97], ["Si", 1.39, -6.88, 4.09], ["Si", 1.43, -20.39, -6.81], ["Si", -6.77, -12.15, 1.34], ["Si", 4.11, -17.83, -6.82], ["Si", 6.94, -20.54, -3.99], ["Si", 4.09, -9.62, -9.67], ["Si", 9.5, -17.98, -4.0], ["Si", 12.48, -15.23, -1.41], ["Si", 12.49, -15.25, -3.98], ["Si", 4.15, -20.4, -4.09], ["Si", -1.28, -15.28, -12.22], ["Si", 1.33, -12.44, -9.61], ["Co", 0.06, -16.49, -10.86], ["Co", 2.73, -13.74, -10.9], ["Co", 5.46, -11.01, -10.89], ["Co", 0.08, -19.14, -8.19], ["Co", 2.78, -16.48, -8.19], ["Co", 8.24, -10.95, -8.15], ["Co", 2.78, -19.14, -5.45], ["Co", 5.46, -16.54, -5.38], ["Co", 5.52, -19.21, -2.7], ["Co", 8.17, -16.52, -2.7], ["Co", -2.65, -16.49, -8.13], ["Co", 0.05, -13.75, -8.16], ["Co", 0.1, -16.5, -5.48], ["Co", 5.51, -10.93, -5.39], ["Co", 0.05, -19.18, -2.74], ["Co", 2.76, -16.53, -2.7], ["Co", 5.46, -13.77, -2.69], ["Co", 5.48, -16.49, 0.02], ["Co", 8.19, -13.75, -0.02], ["Co", 0.0, -10.93, -5.42], ["Co", 2.74, -8.26, -5.46], ["Co", 2.8, -10.93, -2.75], ["Co", 5.47, -8.26, -2.71], ["Co", 0.02, -16.47, 0.07], ["Co", 5.44, -10.98, -0.02], ["Co", -5.49, -10.9, -5.35], ["Co", -2.8, -8.23, -5.4], ["Co", -5.46, -13.69, -2.69], ["Co", -2.8, -10.96, -2.71], ["Co", -2.75, -13.71, 0.04], ["Co", 2.79, -8.25, 0.03], ["Co", -2.69, -16.48, 2.74], ["Co", -0.01, -13.74, 2.77], ["Co", 2.74, -11.01, 2.74], ["Co", 5.5, -8.26, 2.69], ["Co", -8.18, -10.94, -2.67], ["Co", -5.5, -8.22, -2.71], ["Co", -2.82, -5.49, -2.71], ["Co", -5.42, -10.92, -0.02], ["Co", -2.81, -8.2, -0.03], ["Co", -0.03, -5.48, 0.01], ["Co", -2.75, -10.95, 2.73], ["Co", -0.01, -11.03, 5.47], ["Co", -10.87, -8.32, -2.7], ["Pt", 5.49, -13.73, -8.16], ["Pt", 8.21, -13.7, -5.41], ["Pt", 11.02, -13.75, -2.7], ["Pt", -2.65, -13.71, -10.89], ["Pt", 2.71, -10.98, -8.16], ["Pt", 5.49, -8.26, -8.17], ["Pt", 2.78, -13.73, -5.4], ["Pt", 8.24, -10.98, -2.7], ["Pt", -5.48, -13.72, -8.16], ["Pt", -2.72, -10.92, -8.14], ["Pt", -2.72, -13.71, -5.44], ["Pt", -2.71, -16.45, -2.72], ["Pt", 0.03, -13.72, -2.71], ["Pt", 2.74, -13.74, 0.01], ["Pt", 5.46, -13.77, 2.72], ["Pt", 8.26, -10.97, 2.71], ["Pt", -0.03, -8.25, -2.7], ["Pt", 2.79, -5.51, -2.65], ["Pt", -0.02, -10.98, 0.01], ["Pt", 5.5, -11.01, 5.49], ["Pt", -5.43, -13.72, 2.73], ["Pt", -0.03, -8.29, 2.72], ["Pt", 2.78, -5.46, 2.7], ["Pt", -2.71, -13.73, 5.46], ["Pt", 2.76, -8.32, 5.48]]}, "notes_on_the_results": {"doubts": ["In r²SCAN, PBEsol and LDA a higher range of η moves the value by over 20%."]}, "run_times": ["relaxations with the learned potential PET-MAD, and not DFT, 4 runs (207 atoms): 45 to 48 s each on 4 vCPUs (AMD EPYC).", "PBEsol test for moments, in VASP, 4 runs (207 atoms): 1,209 to 2,539 s each on 32 vCPUs (AMD EPYC).", "PBEsol relaxation, in VASP, 4 runs (207 atoms): 724 to 2,633 s each on 32 vCPUs (AMD EPYC, Intel Xeon).", "r²SCAN single point with optical matrix elements, in VASP, 6 runs (207 atoms): 1,661 to 3,277 s each on 32 vCPUs (AMD EPYC, Intel Xeon).", "PBEsol single point with optical matrix elements, in VASP, 6 runs (207 atoms): 1,045 to 2,414 s each on 32 vCPUs (AMD EPYC, Intel Xeon).", "LDA single point with optical matrix elements, in VASP, 6 runs (207 atoms): 1,240 to 2,406 s each on 32 vCPUs (AMD EPYC, Intel Xeon)."]}